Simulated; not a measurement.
{"formula": "NbVNiRh", "space_group": "Pmmm", "property": "plasma frequency and Fermi velocity", "method": {"name": "r²SCAN", "program": "The DFT code and BoltzTraP2 26.3.1", "known_error": "In our tests on 28 metals, its plasma frequencies missed the measured ones by 13% in the median and were mostly too high, most of all in the magnets Fe and FeSn, at 1.7 and 2.6 times the measured."}, "notes": ["BoltzTraP2 interpolated the bands from 765 irreducible k-points. The sums over the Fermi surface are at 300 K, without spin–orbit coupling. The plasma frequency is Drude's, unscreened. All electrons are taken to have one mean free path λ, which isn't calculated. Correlations that make electrons heavier are left out.", "These are the figures of the magnetic order that is given, and can change much with that order.", "The remaining notes are on the crystal's structure and ground state.", "r²SCAN can give a metal moments that are too large, or that the real one lacks, and can choose the wrong order."], "values": {"plasma_frequency_eV": 4.82, "rms_fermi_velocity_1e5_m_per_s": 4.09, "resistivity_times_mean_free_path_1e-16_ohm_m2": 9.43, "lowest_plasma_frequency_eV": 4.49, "highest_plasma_frequency_eV": 5.35, "resistivity_times_mean_free_path_along_best_axis_1e-16_ohm_m2": 8.14, "resistivity_times_mean_free_path_along_worst_axis_1e-16_ohm_m2": 10.3}, "structure": {"cell": {"a": 3.808, "b": 3.794, "c": 3.816}, "sites": [["Nb", "1a", 0, 0, 0], ["V", "1d", 0.5, 0, 0.5], ["Ni", "1f", 0.5, 0.5, 0], ["Rh", "1g", 0, 0.5, 0.5]], "relaxed_in": "r²SCAN", "starting_structure": "a calculated one from the Alexandria database"}, "ground_state": {"method": "r²SCAN", "program": "dft", "energy_above_hull_meV_per_atom": 71, "magnetic_order": "antiferromagnetic"}, "notes_on_the_results": {"notes": ["The plasma frequency is 5.35 eV along b, 4.58 along c and 4.49 along a, with a root mean square of 4.82. On their own k-mesh, these sums have 0.73 states per eV and atom at the Fermi level.", "The resistivity times λ is 8.14 × 10⁻¹⁶ Ω m² along b, 10.2 along c and 10.3 along a, with a harmonic mean of 9.43."]}, "run_times": {"this_property": ["r²SCAN single point with band energies, 6 runs (8 atoms, 1,872 k-points, spin-polarised): from 47 s (bands at 320 k-points) to 65 s (bands at 383 k-points) on 16 vCPUs (Intel Xeon), summing to 5.4 min.", "BoltzTraP2, band interpolation and Boltzmann transport, 3 runs (8 atoms, 16 bands): from 5 s (124 irreducible k-points) to 10 s (765 irreducible k-points) on 4 vCPUs (AMD EPYC), summing to 24 s.", "Together these used 88 vCPU-minutes."]}}